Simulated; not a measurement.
{"formula": "Ni2PtZn", "space_group": "I4/mmm", "property": "optical response and colour of a metal", "method": {"name": "r²SCAN", "program": "dft", "known_error": "In our tests on 21 metals, its reflectance near 633 nm missed the measured one by 4 percentage points in the median, but by 19 to 28 in copper, TiN and AuAl₂, and in an earlier test by 38 in VN."}, "notes": ["The spectrum is that of independent particles, without local fields or spin–orbit coupling. The free electrons' damping isn't calculated, but taken as 0.1 eV. The transitions between bands are smeared by 0.1 eV, and their lifetimes, which would smooth peaks and dips, are left out.", "A reflectance is a flat surface's at normal incidence, and the colour is that of its mirror reflection in daylight. They and ε are means over polarisations. The film is free-standing and has that mean ε, and the sunlight is AM1.5G. The sphere is far smaller than the wavelength, and a value for a range is a mean over photon energy.", "These are the figures of the magnetic order that is given, and can change much with that order. The plasma energy and colour can be far off if the moments are false.", "The lowest plasmon is taken as the first energy at which ε₁ rises through zero with an ε₂ under 2, or under 5 if that zero is sharp.", "The remaining notes are on the crystal's structure and ground state.", "r²SCAN can give a metal moments that are too large, or that the real one lacks, and can choose the wrong order."], "structure": {"cell": {"a": 3.697, "c": 7.262}, "sites": [["Ni", "4d", 0, 0.5, 0.25], ["Pt", "2a", 0, 0, 0], ["Zn", "2b", 0, 0, 0.5]], "relaxed_in": "r²SCAN", "starting_structure": "a calculated one from the Open Quantum Materials Database"}, "values": {"unscreened_plasma_energy_of_free_electrons_eV": 5.28, "least_unscreened_plasma_energy_over_polarisations_eV": 5.14, "polarisation_of_plasmon_and_onset": "none, as they are those of the mean ε", "lowest_plasmon_eV": null, "interband_onset_eV": null, "reflectance_percent": {"450 nm": 61, "550 nm": 67, "633 nm": 68, "650 nm": 68}, "permittivity_at_633_nm": {"ε1": -13, "ε2": 23}, "interband_ε2": {"0.5 eV": 76, "0.75 eV": 52, "1 eV": 40, "1.25 eV": 39, "1.5 eV": 36, "2 eV": 22, "3 eV": 10, "5 eV": 5.6}, "plasmonic_quality_−ε1/ε2_at_633_nm": 0.56, "colour_CIELAB": {"L*": 85, "a*": -1, "b*": 5, "C*": 5}, "sunlight_absorbed_by_an_opaque_piece_percent": 31, "daylight_through_a_10_nm_film_percent": 21, "width_of_hyperbolic_range_eV": 0.0, "absorption_of_a_small_sphere_in_water_um2_per_um3": {"400 to 700 nm": 17, "700 to 1350 nm": 3.6}, "mean_interband_ε2_from_800_to_2500_nm": 46}, "ground_state": {"method": "r²SCAN", "program": "dft", "energy_above_hull_meV_per_atom": 100, "magnetic_order": "ferromagnetic"}, "notes_on_the_results": {"notes": ["The free electrons' plasma energy is 5.28 eV (5.1 across c and 5.6 along c). The mean ε₁ first rises through zero at 5.43 eV, but with an ε₂ of 4.8 that is too damped to count as a plasmon. With such a loss a zero counts only if its width is under a fifth of its energy, and this one's width is 2.35 eV. The mean ε has no plasmon up to 24 eV.", "Up to 8 eV, the mean ε₂ of the transitions between bands has a local peak of 6.0 at 6.0 eV. It is already over 1 at 0.3 eV, the lowest energy that is looked at, so no onset is given.", "The absorption of a small sphere of it in water has no strong, clear peak between 0.5 and 5 eV, but rises to 83 μm² per μm³ by 5 eV. The sphere's plasmon needs ε₁ near −3.5 and a small ε₂.", "From 5.69 eV to 6.89 eV, ε₁ is negative for one polarisation and positive for another, and that is the widest of several such stretches. But to count as hyperbolic it has to be larger in size than ε₂ in both, and no such range is 0.05 eV wide. Within that stretch it comes nearest at 6.32 eV, where ε is −1.1 + 5.6i across c and 1.2 + 5.9i along c."]}, "run_times": {"this_property": ["r²SCAN single point with independent-particle optics (4 atoms, 4,800 k-points, 67 bands, k·p interpolation between the k-points, spin-polarised): 4.2 min on 4 vCPUs (Intel Xeon)."]}}